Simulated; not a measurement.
{"formula": "SrFeB", "space_group": "P4/nmm", "property": "plasma frequency and Fermi velocity", "method": {"name": "r²SCAN+rVV10", "program": "The DFT code and BoltzTraP2 26.3.1", "known_error": "In our tests on 28 metals, its plasma frequencies missed the measured ones by 13% in the median and were mostly too high, most of all in the magnets Fe and FeSn, at 1.7 and 2.6 times the measured."}, "notes": ["BoltzTraP2 interpolated the bands from 3861 irreducible k-points. The sums over the Fermi surface are at 300 K, without spin–orbit coupling. The plasma frequency is Drude's, unscreened. All electrons are taken to have one mean free path λ, which isn't calculated. Correlations that make electrons heavier are left out.", "These are the figures of the magnetic order that is given, and can change much with that order.", "The remaining notes are on the crystal's structure and ground state.", "r²SCAN puts the magnetic metals Cr, Fe and Co too low in energy beside many of their compounds, so one that has been made can seem unstable, most of all where that element is among its competing phases.", "r²SCAN+rVV10 can give a metal moments that are too large, or that the real one lacks, and can choose the wrong order."], "structure": {"origin_choice": 2, "cell": {"a": 3.699, "c": 8.757}, "sites": [["Sr", "2c", 0.25, 0.25, 0.2887], ["Fe", "2a", 0.75, 0.25, 0], ["B", "2c", 0.25, 0.25, 0.9173]], "relaxed_in": "r²SCAN+rVV10", "starting_structure": "a calculated one from the Alexandria database"}, "values": {"plasma_frequency_eV": 2.21, "rms_fermi_velocity_1e5_m_per_s": 2.78, "resistivity_times_mean_free_path_1e-16_ohm_m2": 30.5, "lowest_plasma_frequency_eV": 0.3, "highest_plasma_frequency_eV": 2.7, "resistivity_times_mean_free_path_along_best_axis_1e-16_ohm_m2": 20.5, "resistivity_times_mean_free_path_along_worst_axis_1e-16_ohm_m2": null}, "ground_state": {"method": "r²SCAN+rVV10", "program": "dft", "energy_above_hull_meV_per_atom": 148, "magnetic_order": "antiferromagnetic"}, "notes_on_the_results": {"notes": ["The plasma frequency is 2.70 eV in the ab plane and 0.30 along c, with a root mean square of 2.21. On their own k-mesh, these sums have 0.48 states per eV and atom at the Fermi level.", "The resistivity times λ is 20.5 × 10⁻¹⁶ Ω m² in the ab plane and 1100 along c, with a harmonic mean of 30.5. A product of over 999 isn't given as a value, since it is only rough, and the k-mesh's noise can make it far too low."]}, "run_times": {"this_property": ["r²SCAN+rVV10 single point with band energies, 16 runs (12 atoms, 507 k-points, spin-polarised): from 12 s (bands at 240 k-points) to 62 s (bands at 772 k-points) on 16 vCPUs, summing to 8.0 min.", "BoltzTraP2, band interpolation and Boltzmann transport, 5 runs (12 atoms, 12 bands): from 4 s (45 irreducible k-points) to 15 s (1,444 irreducible k-points) on 4 vCPUs (AMD EPYC), summing to 34 s.", "BoltzTraP2, band interpolation and Boltzmann transport (12 atoms, 12 bands, 3,861 irreducible k-points): 80 s on 32 vCPUs (Intel Xeon).", "Together these used 2.9 vCPU-hours."]}}